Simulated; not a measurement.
{"series": "Core levels of the products of the adsorption of the methylchlorosilanes on amorphous Al₂O₃ with 7.2 OH per nm²", "what_changes": "the number of Cl", "about": "These values are gathered from the members' own records, and the series may have further members that aren't given here. A pair of members is compared in the methods that have both. The methods disagree on it if two put it in opposite orders, each by more than any stated margin, and it's otherwise too close to tell if one is within that margin. Signs are counted likewise. A percentage is null where the mean size is within the margin. Agreement between methods doesn't show that they're right.", "quantities": [{"quantity": "Si 2p3/2 binding energy from the clean face's vacuum level, in eV", "methods_and_checks": ["Plane-wave PAW DFT in VASP 6.6.1, as the difference of total energies with and without a core hole, corrected on a surface for the hole's periodic images. Each functional takes the same structure, which r²SCAN+rVV10 in our DFT code relaxed, mostly from a learned potential's proposal. Each element's binding energies are tied to one measured line, so the functionals' agreement on their size shows little, and it's their changes between members that test them. The runs have a frozen core, and on our test molecules r²SCAN's 2p shifts of Al, Si, P and S were on average 6 to 7% larger than all-electron PySCF's, by up to 0.6 eV, and some metals' were off by as large a share or more. A small shift whose initial- and final-state parts nearly cancel can be off by a larger one. A member with unlike atoms of an element gives the sort that its note names. Unless the quantity names an element, that atom can be of another element from one member to the next, as the one that binds comes first. Outside metals each face has its own zero, its vacuum level, so a change of binding energy between faces includes that of their potentials, and spectra wouldn't show it as it stands. Members can differ in their site and coverage, and their own records have the known errors."], "members": [{"member": "SiMe3Cl", "note": "2p3/2 of Si in C3H9Si, bonded to 3 C, and to O of the surface; its sort is unchecked against measurements", "r²SCAN": 105.68, "HSE06": 105.7, "PBEsol": 105.62}, {"member": "SiMe2Cl2", "note": "2p3/2 of Si in C2H6ClSi, bonded to 2 C and Cl, and to O of the surface; its sort is unchecked against measurements", "r²SCAN": 107.21, "HSE06": 107.26, "PBEsol": 107.05}, {"member": "SiMeCl3", "note": "2p3/2 of Si in CH3Cl2Si, bonded to C and 2 Cl, and to O of the surface; its sort is unchecked against measurements", "r²SCAN": 107.62, "HSE06": 107.68, "PBEsol": 107.44}], "agreement": {"margin": 0.1, "all methods": {"on_each_member's_sign": {"agree": 3, "disagree": 0}, "on_each_pair's_order": {"agree": 3, "disagree": 0}}, "HSE06 against r²SCAN": {"on_each_member's_sign": {"agree": 3, "disagree": 0}, "on_each_pair's_order": {"agree": 3, "disagree": 0}, "mean_difference": 0.0433, "mean_absolute_difference_as_percent_of_the_mean_size": 0.0, "mean_absolute_difference_in_changes_between_members_as_percent_of_their_mean_size": 2.1}, "PBEsol against r²SCAN": {"on_each_member's_sign": {"agree": 3, "disagree": 0}, "on_each_pair's_order": {"agree": 3, "disagree": 0}, "mean_difference": -0.133, "mean_absolute_difference_as_percent_of_the_mean_size": 0.1, "mean_absolute_difference_in_changes_between_members_as_percent_of_their_mean_size": 6.2}}}, {"quantity": "shift of the named atom's line from the free molecule's, in eV", "methods_and_checks": ["Plane-wave PAW DFT in VASP 6.6.1, as the difference of total energies with and without a core hole, corrected on a surface for the hole's periodic images. Each functional takes the same structure, which r²SCAN+rVV10 in our DFT code relaxed, mostly from a learned potential's proposal. Each element's binding energies are tied to one measured line, so the functionals' agreement on their size shows little, and it's their changes between members that test them. The runs have a frozen core, and on our test molecules r²SCAN's 2p shifts of Al, Si, P and S were on average 6 to 7% larger than all-electron PySCF's, by up to 0.6 eV, and some metals' were off by as large a share or more. A small shift whose initial- and final-state parts nearly cancel can be off by a larger one. A member with unlike atoms of an element gives the sort that its note names. Unless the quantity names an element, that atom can be of another element from one member to the next, as the one that binds comes first. Outside metals each face has its own zero, its vacuum level, so a change of binding energy between faces includes that of their potentials, and spectra wouldn't show it as it stands. Members can differ in their site and coverage, and their own records have the known errors."], "members": [{"member": "SiMe3Cl", "note": "2p3/2 of Si in C3H9Si, bonded to 3 C, and to O of the surface; counted from free SiMe3Cl's Si bonded to 3 C and Cl; its sort is unchecked against measurements", "r²SCAN": -1.24, "HSE06": -1.25, "PBEsol": -1.27}, {"member": "SiMe2Cl2", "note": "2p3/2 of Si in C2H6ClSi, bonded to 2 C and Cl, and to O of the surface; counted from free SiMe2Cl2's Si bonded to 2 C and 2 Cl; its sort is unchecked against measurements", "r²SCAN": -0.85, "HSE06": -0.85, "PBEsol": -0.93}, {"member": "SiMeCl3", "note": "2p3/2 of Si in CH3Cl2Si, bonded to C and 2 Cl, and to O of the surface; counted from free SiMeCl3's Si bonded to C and 3 Cl; its sort is unchecked against measurements", "r²SCAN": -1.53, "HSE06": -1.54, "PBEsol": -1.57}], "agreement": {"margin": 0.1, "all methods": {"on_each_member's_sign": {"agree": 3, "disagree": 0}, "on_each_pair's_order": {"agree": 3, "disagree": 0}}, "HSE06 against r²SCAN": {"on_each_member's_sign": {"agree": 3, "disagree": 0}, "on_each_pair's_order": {"agree": 3, "disagree": 0}, "mean_difference": -0.00667, "mean_absolute_difference_as_percent_of_the_mean_size": 0.6, "mean_absolute_difference_in_changes_between_members_as_percent_of_their_mean_size": 1.5}, "PBEsol against r²SCAN": {"on_each_member's_sign": {"agree": 3, "disagree": 0}, "on_each_pair's_order": {"agree": 3, "disagree": 0}, "mean_difference": -0.05, "mean_absolute_difference_as_percent_of_the_mean_size": 4.1, "mean_absolute_difference_in_changes_between_members_as_percent_of_their_mean_size": 7.4}}}, {"quantity": "Cl 2p3/2 binding energy from the clean face's vacuum level, in eV", "methods_and_checks": ["Plane-wave PAW DFT in VASP 6.6.1, as the difference of total energies with and without a core hole, corrected on a surface for the hole's periodic images. Each functional takes the same structure, which r²SCAN+rVV10 in our DFT code relaxed, mostly from a learned potential's proposal. Each element's binding energies are tied to one measured line, so the functionals' agreement on their size shows little, and it's their changes between members that test them. The runs have a frozen core, and on our test molecules r²SCAN's 2p shifts of Al, Si, P and S were on average 6 to 7% larger than all-electron PySCF's, by up to 0.6 eV, and some metals' were off by as large a share or more. A small shift whose initial- and final-state parts nearly cancel can be off by a larger one. A member with unlike atoms of an element gives the sort that its note names. Unless the quantity names an element, that atom can be of another element from one member to the next, as the one that binds comes first. Outside metals each face has its own zero, its vacuum level, so a change of binding energy between faces includes that of their potentials, and spectra wouldn't show it as it stands. Members can differ in their site and coverage, and their own records have the known errors."], "members": [{"member": "SiMe3Cl", "note": "2p3/2 of Cl (which has no bond to the surface); its sort is unchecked against measurements", "r²SCAN": 203.17, "HSE06": 203.11, "PBEsol": 203.23}, {"member": "SiMe2Cl2", "note": "2p3/2 of Cl in C2H6ClSi, bonded to Si; its sort is unchecked against measurements", "r²SCAN": 204.94, "HSE06": 204.93, "PBEsol": 204.88}, {"member": "SiMeCl3", "note": "2p3/2 of Cl in CH3Cl2Si, bonded to Si; its sort is unchecked against measurements", "r²SCAN": 205.05, "HSE06": 205.05, "PBEsol": 205.0}], "agreement": {"margin": 0.1, "all methods": {"on_each_member's_sign": {"agree": 3, "disagree": 0}, "on_each_pair's_order": {"agree": 3, "disagree": 0}}, "HSE06 against r²SCAN": {"on_each_member's_sign": {"agree": 3, "disagree": 0}, "on_each_pair's_order": {"agree": 3, "disagree": 0}, "mean_difference": -0.0233, "mean_absolute_difference_as_percent_of_the_mean_size": 0.0, "mean_absolute_difference_in_changes_between_members_as_percent_of_their_mean_size": 3.2}, "PBEsol against r²SCAN": {"on_each_member's_sign": {"agree": 3, "disagree": 0}, "on_each_pair's_order": {"agree": 3, "disagree": 0}, "mean_difference": -0.0167, "mean_absolute_difference_as_percent_of_the_mean_size": 0.0, "mean_absolute_difference_in_changes_between_members_as_percent_of_their_mean_size": 6.4}}}, {"quantity": "C 1s binding energy from the clean face's vacuum level, in eV", "methods_and_checks": ["Plane-wave PAW DFT in VASP 6.6.1, as the difference of total energies with and without a core hole, corrected on a surface for the hole's periodic images. Each functional takes the same structure, which r²SCAN+rVV10 in our DFT code relaxed, mostly from a learned potential's proposal. Each element's binding energies are tied to one measured line, so the functionals' agreement on their size shows little, and it's their changes between members that test them. The runs have a frozen core, and on our test molecules r²SCAN's 2p shifts of Al, Si, P and S were on average 6 to 7% larger than all-electron PySCF's, by up to 0.6 eV, and some metals' were off by as large a share or more. A small shift whose initial- and final-state parts nearly cancel can be off by a larger one. A member with unlike atoms of an element gives the sort that its note names. Unless the quantity names an element, that atom can be of another element from one member to the next, as the one that binds comes first. Outside metals each face has its own zero, its vacuum level, so a change of binding energy between faces includes that of their potentials, and spectra wouldn't show it as it stands. Members can differ in their site and coverage, and their own records have the known errors."], "members": [{"member": "SiMe3Cl", "note": "1s of C in C3H9Si, bonded to 3 H and Si; its sort is unchecked against measurements", "r²SCAN": 289.16, "HSE06": 289.19, "PBEsol": 289.17}, {"member": "SiMe2Cl2", "note": "1s of C in C2H6ClSi, bonded to 3 H and Si; its sort is unchecked against measurements", "r²SCAN": 289.16, "HSE06": 289.2, "PBEsol": 289.14}, {"member": "SiMeCl3", "note": "1s of C in CH3Cl2Si, bonded to 3 H and Si; its sort is unchecked against measurements", "r²SCAN": 289.58, "HSE06": 289.62, "PBEsol": 289.57}], "agreement": {"margin": 0.1, "all methods": {"on_each_member's_sign": {"agree": 3, "disagree": 0}, "on_each_pair's_order": {"agree": 2, "disagree": 0, "too_close_to_tell": 1}}, "HSE06 against r²SCAN": {"on_each_member's_sign": {"agree": 3, "disagree": 0}, "on_each_pair's_order": {"agree": 2, "disagree": 0, "too_close_to_tell": 1}, "mean_difference": 0.0367, "mean_absolute_difference_as_percent_of_the_mean_size": 0.0, "mean_absolute_difference_in_changes_between_members_as_percent_of_their_mean_size": 2.4}, "PBEsol against r²SCAN": {"on_each_member's_sign": {"agree": 3, "disagree": 0}, "on_each_pair's_order": {"agree": 2, "disagree": 0, "too_close_to_tell": 1}, "mean_difference": -0.00667, "mean_absolute_difference_as_percent_of_the_mean_size": 0.0, "mean_absolute_difference_in_changes_between_members_as_percent_of_their_mean_size": 7.1}}}, {"quantity": "shift from the substrate's own line, of a surface atom that the species has changed, in eV", "methods_and_checks": ["Plane-wave PAW DFT in VASP 6.6.1, as the difference of total energies with and without a core hole, corrected on a surface for the hole's periodic images. Each functional takes the same structure, which r²SCAN+rVV10 in our DFT code relaxed, mostly from a learned potential's proposal. Each element's binding energies are tied to one measured line, so the functionals' agreement on their size shows little, and it's their changes between members that test them. The runs have a frozen core, and on our test molecules r²SCAN's 2p shifts of Al, Si, P and S were on average 6 to 7% larger than all-electron PySCF's, by up to 0.6 eV, and some metals' were off by as large a share or more. A small shift whose initial- and final-state parts nearly cancel can be off by a larger one. A member with unlike atoms of an element gives the sort that its note names. Unless the quantity names an element, that atom can be of another element from one member to the next, as the one that binds comes first. Outside metals each face has its own zero, its vacuum level, so a change of binding energy between faces includes that of their potentials, and spectra wouldn't show it as it stands. Members can differ in their site and coverage, and their own records have the known errors."], "members": [{"member": "SiMe3Cl", "note": "1s of surface O bonded to Al, and to Si of the species; its sort is unchecked against measurements", "r²SCAN": 0.02, "HSE06": -0.01, "PBEsol": 0.04}, {"member": "SiMe2Cl2", "note": "1s of surface O bonded to H and Al, and to Si of the species; its sort is unchecked against measurements", "r²SCAN": 2.07, "HSE06": 2.09, "PBEsol": 1.97}, {"member": "SiMeCl3", "note": "1s of surface O bonded to Al, and to Si of the species; its sort is unchecked against measurements", "r²SCAN": 0.65, "HSE06": 0.65, "PBEsol": 0.65}], "agreement": {"margin": 0.1, "all methods": {"on_each_member's_sign": {"agree": 2, "disagree": 0, "too_close_to_tell": 1}, "on_each_pair's_order": {"agree": 3, "disagree": 0}}, "HSE06 against r²SCAN": {"on_each_member's_sign": {"agree": 2, "disagree": 0, "too_close_to_tell": 1}, "on_each_pair's_order": {"agree": 3, "disagree": 0}, "mean_difference": -0.00333, "mean_absolute_difference_as_percent_of_the_mean_size": 1.8, "mean_absolute_difference_in_changes_between_members_as_percent_of_their_mean_size": 2.4}, "PBEsol against r²SCAN": {"on_each_member's_sign": {"agree": 2, "disagree": 0, "too_close_to_tell": 1}, "on_each_pair's_order": {"agree": 3, "disagree": 0}, "mean_difference": -0.0267, "mean_absolute_difference_as_percent_of_the_mean_size": 4.4, "mean_absolute_difference_in_changes_between_members_as_percent_of_their_mean_size": 5.9}}}]}